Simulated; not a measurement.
{"formula": "AgAl3As2Se2", "space_group": "P-4m2", "property": "refractive index and optical absorption", "method": {"name": "r²SCAN by independent particles, moved to HSE06's gap, without excitons, local fields, phonons or spin–orbit coupling", "program": "dft", "known_error": "In our tests on 54 crystals with direct gaps over 1.2 eV, it missed the refractive index measured below the gap by 3% on average, while Abbe numbers were about a quarter too high, and absorption near the edge was often only half the measured."}, "notes": ["The onsets share the error of HSE06's gap. In our tests on 80 compounds of Cu or Ag, HSE06 missed the measured gap by 0.35 eV on average, and was usually too narrow.", "The remaining notes are on the crystal's structure and ground state.", "r²SCAN puts Cu's and Ag's filled d levels too high, so such a compound's gap is typically 0.6 to 1.1 eV too narrow, and can close."], "caution": "Some of these results are doubtful; see the notes after them.", "values": {"refractive_index_at_long_wavelengths": 2.62, "electronic_permittivity": 6.86, "refractive_index_at_589_nm": 2.88, "refractive_index_at_589_nm_by_polarisation": {"across c": 2.88, "along c": 2.86}, "birefringence_at_long_wavelengths": 0.043, "birefringence_at_589_nm": 0.023, "abbe_number": null, "onset_of_direct_absorption_at_1_per_μm_eV": 2.16, "onset_above_band_gap_eV": 0.09, "onset_of_direct_absorption_at_10_per_μm_eV": 3.53, "direct_absorption_at_589_nm_per_μm": 0.61, "efficiency_of_an_ideal_solar_cell_0.5_μm_thick_by_direct_absorption_percent": 17.4}, "structure": {"cell": {"a": 3.989, "c": 11.961}, "sites": [["Ag", "1a", 0, 0, 0], ["Al", "1d", 0, 0, 0.5], ["Al", "2f", 0.5, 0.5, 0.2621], ["As", "2g", 0, 0.5, 0.3806], ["Se", "2g", 0, 0.5, 0.8536]], "relaxed_in": "r²SCAN", "starting_structure": "a calculated one, made by putting other elements into a structure from the Materials Project or the Crystallography Open Database and relaxing it with the learned potential PET-OMat"}, "ground_state": {"method": "r²SCAN", "program": "dft", "energy_above_hull_meV_per_atom": 18, "magnetic_order": "none"}, "notes_on_the_results": {"notes": ["Every transition is moved up by 0.41 eV, which makes the least direct gap 2.07 eV, as in HSE06. That is also its band gap.", "The transition across r²SCAN's least direct gap, at Γ, is allowed: its Kane energy 2|p|²/m is 4.0 eV, as a mean over polarisations (6.1 across c and 0.00 along c). That is summed over the 2 transitions within about 0.03 eV of the lowest.", "Some polarisation reaches 1 per μm at 2.11 eV, and at 2.65 eV all of them do, a spread of 0.54 eV. By axis, it is first reached at 2.11 eV across c and 2.65 eV along c.", "Up to 9 eV, the mean ε₂, smoothed, has a peak of 15 at 5.3 eV.", "Light of 589 nm lies above the direct gap, so the index there is the real part of a complex one, which we haven't tested and which can change fast with the wavelength. The mean index rises by 0.1603 from 656 to 486 nm, for an Abbe number of 11.7, which doesn't count, since the crystal absorbs at or near those wavelengths.", "Sunlight (AM1.5G) offers 13.1 mA/cm² above the band gap of 2.07 eV, of which a film 500 nm thick on a mirror, with no reflection at its front, absorbs 10.7. With only the radiative loss of a perfect absorber with that gap, a film's efficiency would be 17.4%.", "Spin–orbit coupling, which is left out, narrows the band gap by 0.06 eV, and may move the onsets by as much."]}, "run_times": {"this_property": ["HSE06 single point with band energies (8 atoms, 50 k-points, bands at 2 k-points): 37 s on 16 vCPUs (Intel Xeon).", "r²SCAN single point with independent-particle optics, 2 runs (8 atoms, 100 k-points): 8 s (1 k-point for the optics, 15 empty bands) and 1.9 min (36 empty bands) on 4 vCPUs (AMD EPYC).", "Together these used 18 vCPU-minutes."]}}